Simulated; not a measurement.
{"formula": "Ag3CrS4", "space_group": "Pmn2_1", "property": "Bader charges", "method": {"name": "r²SCAN, with Bader's analysis of the density", "program": "our DFT code", "known_error": "In our tests on over 100 crystals, our DFT code's and VASP's mean charges of an element differed by 0.01 e in the median, and by about 0.3 e at most, in perchlorates, where our DFT code's match a calculation with all the electrons."}, "notes": ["A Bader charge is not an oxidation state: in a salt it's usually smaller, and in an alloy it also counts how the atoms share the space.", "Our own script averages the atoms' charges, and gives any maximum of the density on a bond between two like atoms of a non-metal or metalloid to those atoms.", "Electrons between the atoms, as in an electride, count as an atom's unless the density has a maximum there.", "The remaining notes are on the crystal's structure and ground state.", "Without a U, r²SCAN can turn an insulating sulfide or selenide with moments into a metal, as r²SCAN did GaV₄S₈ in our tests, though most such metals had no gap in HSE06 either.", "r²SCAN can give a metal moments that are too large, or that the real one lacks, and can choose the wrong order."], "structure": {"cell": {"a": 7.636, "b": 6.824, "c": 6.668}, "sites": [["Ag", "2a", 0, 0.1458, 0], ["Ag", "4b", 0.249, 0.3223, 0.4944], ["Cr", "2a", 0, 0.8201, 0.515], ["S", "2a", 0, 0.1162, 0.6254], ["S", "2a", 0, 0.8227, 0.194], ["S", "4b", 0.2322, 0.6706, 0.6209]], "relaxed_in": "r²SCAN", "starting_structure": "a calculated one from the Open Quantum Materials Database"}, "values": {"mean_charges_e": {"Ag": 0.5, "Cr": 1.37, "S": -0.71}, "mean_basin_volumes_Å3": {"Ag": 21.1, "Cr": 10.5, "S": 25.0}}, "ground_state": {"method": "r²SCAN", "program": "our DFT code", "energy_above_hull_meV_per_atom": 119, "magnetic_order": "ferromagnetic"}, "run_times": {"this_property": ["Our DFT code, r²SCAN single point with Bader charges (16 atoms, 256 k-points, spin-polarised): 88 s on 16 vCPUs (AMD EPYC)."]}}